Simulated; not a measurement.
{"formula": "La3Se4", "space_group": "I-43d", "property": "relaxed structure and ground state", "method": {"name": "revPBE+D3", "program": "dft", "in_general": "The crystal is relaxed with density functional theory in a plane-wave PAW code, using revPBE+D3, with spin. That is revPBE, a GGA functional, with the D3(BJ) correction for dispersion forces. DFT starts from a learned potential's guess (PET-MAD or PET-OMat) where that lies near the starting structure, and from the starting structure too where the guess goes far. A few collinear magnetic orders are tried wherever a moment survives, and the relaxation keeps the starting symmetry unless such an order lowers it. All this is at 0 K, for perfectly ordered crystals, without zero-point energy, spin–orbit coupling or a Hubbard U."}, "values": {"volume_Å3_per_atom": 25.5, "density_g_per_cm3": 6.82, "formation_energy_eV_per_atom": -2.094, "band_gap_eV": 0.0, "magnetic_order": "none"}, "structure": {"cell": {"a": 8.938}, "sites": [["La", "12a", 0.375, 0, 0.25], ["Se", "16c", 0.0762, 0.0762, 0.0762]], "relaxed_in": "revPBE+D3", "starting_structure": "a measured one from the Crystallography Open Database", "before_relaxation": {"space_group": "I-43d", "cell": {"a": 9.06}, "sites": [["La", "12a", 0.375, 0, 0.25], ["Se", "16c", 0.075, 0.075, 0.075]]}}, "measured": ["Measured at an unlisted temperature: a = 9.060 Å (Solid Compound of Transition Elements, Int. Conference Stuttgart 1979, page 114, 1973; COD 1537932). The relaxed volume is 4.0% smaller. In the measured cell, the relaxed fractional coordinates put every atom within 0.02 Å of its measured place."], "notes_on_the_results": {"notes": ["Relaxed La₃Se₄: space group I-43d, 14 atoms in the primitive cell, 25.50 Å³ per atom, 6.82 g/cm³", "Neighbours: La has 8 Se (4 at 3.03 and 4 at 3.16 Å). Se has 6 La (3 at 3.03 and 3 at 3.16 Å).", "Formation energy: −2.094 eV per atom, from double hcp La (space group P6_3/mmc) and trigonal Se (space group P3_121).", "Magnetism: no moments. No lower state came from starting with parallel or opposed spins.", "Band gap (revPBE+D3): none, so it is a metal. The density of states at the Fermi level, averaged over about 0.1 eV, is 0.93 per eV per atom."]}, "run_times": {"this_calculation": ["revPBE+D3 single point, 10 runs (14 atoms): from 13 s (5×5×5 k-mesh, light settings) to 33 s (5×5×5 k-mesh, spin-polarised, light settings) on 4 vCPUs, summing to 3.5 min.", "revPBE+D3 single point, 2 runs (28 atoms, spin-polarised, light settings): 30 s (54 k-points) and 70 s (64 k-points) on 16 vCPUs.", "revPBE+D3 relaxation (14 atoms, 5×5×5 k-mesh, 5 steps): 27 s on 4 vCPUs (Intel Xeon).", "revPBE+D3 single point with band energies (14 atoms, 5×5×5 k-mesh, bands at 47 k-points): 49 s on 4 vCPUs (Intel Xeon).", "s-dftd3, D3 dispersion energies at several volumes (14 atoms): 1 s on 4 vCPUs (Intel Xeon).", "Together these used 46 vCPU-minutes."]}}